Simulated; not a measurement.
{"formula": "Na2UF6", "space_group": "Immm", "property": "Bader charges", "method": {"name": "r²SCAN+U (U = 1 eV on uranium), with Bader's analysis of the density", "program": "our DFT code", "known_error": "In our tests on over 100 crystals, our DFT code's and VASP's mean charges of an element differed by 0.01 e in the median, and by about 0.3 e at most, in perchlorates, where our DFT code's match a calculation with all the electrons."}, "notes": ["A Bader charge is not an oxidation state: in a salt it's usually smaller, and in an alloy it also counts how the atoms share the space.", "Our own script averages the atoms' charges, and gives any maximum of the density on a bond between two like atoms of a non-metal or metalloid to those atoms.", "The values leave out spin–orbit coupling.", "The remaining notes are on the crystal's structure and ground state.", "A real form can lie above another if it is made at high pressure or temperature. DFT can also misrank two forms, as r²SCAN puts rutile above anatase, and hcp Co above bcc.", "The ground state's moments on uranium are the spins alone, without the orbital moments that spin–orbit coupling brings. The real moments on uranium, and their order, may be quite different, or they may vanish.", "In our tests on UO₂, CeO₂ and CeF₃, the gap in r²SCAN+U was about 1 to 3 eV too narrow (against the measured gaps in Chen and Kaltsoyannis, J. Phys. Chem. C 126, 11426, 2022; Lukens et al., Chemical Science, 2023; and Itoh et al., Journal of Luminescence, 2009).", "With spin–orbit coupling a gap in r²SCAN+U is usually too narrow, so it needn't be nearer the real one than the gap without.", "r²SCAN+U can choose the wrong magnetic order, or give one to a crystal that really has none."], "values": {"mean_charges_e": {"Na": 0.92, "U": 2.87, "F": -0.78}, "mean_basin_volumes_Å3": {"Na": 8.3, "U": 16.2, "F": 15.2}}, "structure": {"cell": {"a": 4.044, "b": 5.514, "c": 11.193}, "sites": [["Na", "4i", 0, 0, 0.3302], ["U", "2a", 0, 0, 0], ["F", "4h", 0, 0.2709, 0.5], ["F", "8l", 0, 0.2468, 0.1552]], "relaxed_in": "r²SCAN+U (U = 1 eV on uranium)", "starting_structure": "a calculated one from the Materials Project"}, "ground_state": {"method": "r²SCAN+U", "program": "our DFT code", "energy_above_hull_meV_per_atom": 12, "magnetic_order": "antiferromagnetic"}, "notes_on_the_results": {"notes": ["The remaining notes are on the crystal's structure and ground state.", "The crystal lies 12 meV per atom above another structure of this formula, a measured one (COD 1001038) in space group P3."]}, "run_times": {"this_property": ["Our DFT code, r²SCAN+U single point with Bader charges (18 atoms, 216 k-points, spin-polarised): 23 s on 16 vCPUs (AMD EPYC)."]}}